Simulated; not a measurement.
{"formula": "CsLiAuSb", "space_group": "R3m", "property": "optical response and colour of a metal", "method": {"name": "r²SCAN+rVV10", "program": "dft", "known_error": "In our tests on 21 metals, its reflectance near 633 nm missed the measured one by 4 percentage points in the median, but by 19 to 28 in copper, TiN and AuAl₂, and in an earlier test by 38 in VN."}, "notes": ["The spectrum is that of independent particles, without local fields or spin–orbit coupling. The free electrons' damping isn't calculated, but taken as 0.1 eV. The transitions between bands are smeared by 0.1 eV, and their lifetimes, which would smooth peaks and dips, are left out.", "A reflectance is a flat surface's at normal incidence, and the colour is that of its mirror reflection in daylight. They and ε are means over polarisations. The film is free-standing and has that mean ε, and the sunlight is AM1.5G. The sphere is far smaller than the wavelength, and a value for a range is a mean over photon energy.", "r²SCAN+rVV10 puts the filled d bands of Au too high, so any transitions from them begin too low, in a true metal by some tenths of an eV.", "The remaining notes are on the crystal's structure and ground state.", "The ground state's two gaps alone don't show whether spin–orbit coupling has inverted the bands."], "caution": "Some of these results are doubtful; see the notes after them.", "structure": {"cell": {"a": 4.754, "c": 19.15}, "sites": [["Cs", "3a", 0, 0, 0], ["Li", "3a", 0, 0, 0.174], ["Au", "3a", 0, 0, 0.8151], ["Sb", "3a", 0, 0, 0.4944]], "relaxed_in": "r²SCAN+rVV10", "starting_structure": "a calculated one from the Alexandria database"}, "values": {"unscreened_plasma_energy_of_free_electrons_eV": null, "polarisation_of_plasmon_and_onset": "none, as they are those of the mean ε", "lowest_plasmon_eV": null, "interband_onset_eV": null, "reflectance_percent": {"450 nm": 40, "550 nm": 36, "633 nm": 34, "650 nm": 33}, "permittivity_at_633_nm": {"ε1": 8.8, "ε2": 8.3}, "interband_ε2": {"0.5 eV": 12, "0.75 eV": 7.2, "1 eV": 5.8, "1.25 eV": 5.2, "1.5 eV": 6.8, "2 eV": 8.4, "3 eV": 9.2, "5 eV": 4.0}, "colour_CIELAB": {"L*": 66, "a*": -1, "b*": -4, "C*": 4}, "sunlight_absorbed_by_an_opaque_piece_percent": 66, "daylight_through_a_10_nm_film_percent": 41, "width_of_hyperbolic_range_eV": 0.0, "absorption_of_a_small_sphere_in_water_um2_per_um3": {"400 to 700 nm": 11, "700 to 1350 nm": 3.1}, "mean_interband_ε2_from_800_to_2500_nm": 6.7}, "ground_state": {"method": "r²SCAN+rVV10", "program": "dft", "energy_above_hull_meV_per_atom": 42, "magnetic_order": "none"}, "notes_on_the_results": {"notes": ["In this method it is a semimetal, whose few free carriers depend on how the Fermi level is smeared. Their plasma energy comes out about 0.6 eV (0.7 across c and 0.2 along c), which is too rough to count as a value, and the plasmon gets none either.", "Up to 8 eV, the mean ε₂ of the transitions between bands has a local peak of 10 at 2.7 eV. It is already over 1 at 0.3 eV, the lowest energy that is looked at, so no onset is given.", "At 633 nm, by axis, ε is 9.5 + 12i across c and 7.2 + 0.64i along c. Depending on the polarisation, it reflects 40% across c and 21% along c, a contrast of 19 points.", "The absorption of a small sphere of it in water has no strong, clear peak between 0.5 and 5 eV, but rises to 92 μm² per μm³ by 5 eV. The sphere's plasmon needs ε₁ near −3.5 and a small ε₂.", "From 3.78 eV to 6.29 eV, ε₁ is negative for one polarisation and positive for another, and that is the widest of several such stretches. But to count as hyperbolic it has to be larger in size than ε₂ in both, and no such range is 0.05 eV wide. Within that stretch it comes nearest at 4.88 eV, where ε is −2.1 + 4.1i across c and 3.4 + 4.7i along c.", "The remaining notes are on the crystal's structure and ground state.", "The ground state's bands, in r²SCAN+rVV10, touch or overlap only slightly, and that functional can close a real gap."]}, "run_times": {"this_property": ["r²SCAN+rVV10 single point with independent-particle optics (4 atoms, 500 k-points, 59 bands, k·p interpolation between the k-points): 30 s on 4 vCPUs (Intel Xeon)."]}}